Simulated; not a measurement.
{"formula": "Cu2ZnGeTeS3", "space_group": "Cm", "property": "surface energy and band edges", "of": {"face": "(0 0 1)", "terminations": ["half a plane of Cu, with 2 S at 1.19 Å beneath it as cut", "half a plane of Cu, with Te at 1.39 Å beneath it as cut"]}, "method": {"name": "r²SCAN on a slab", "program": "dft"}, "notes": ["The cut leaves half of one plane on each side, and a face that ends in a whole plane can have very different values.", "The cut breaks 10.1 Cu–S (2.29 to 2.30 Å) and 3.4 Cu–Te (2.56 Å) bonds per nm², for the two new faces together.", "The slab's two sides differ, so its energy and stress are their means, and any pair of numbers is in the order of the terminations.", "The slab is bare and stoichiometric. A learned potential (PET-OMat) chose its cut.", "The values leave out spin–orbit coupling.", "The remaining notes are on the crystal's structure and ground state.", "r²SCAN puts Cu's and Ag's filled d levels too high, so such a compound's gap is typically 0.6 to 1.1 eV too narrow, and can close."], "caution": "Some of these results are doubtful; see the notes after them.", "structure": {"cell": {"a": 7.785, "b": 7.657, "c": 6.694, "beta": 124.89}, "sites": [["Cu", "4b", 0, 0.2198, 0], ["Zn", "2a", 0.4911, 0, 0.457], ["Ge", "2a", 0.9678, 0, 0.4671], ["Te", "2a", 0.3682, 0, 0.7469], ["S", "2a", 0.8589, 0, 0.7168], ["S", "4b", 0.3564, 0.2598, 0.2177]], "relaxed_in": "r²SCAN", "starting_structure": "a calculated one from the Open Quantum Materials Database", "slab": {"atoms": 32, "thickness_A": 22.0, "surface_cell": {"a": 5.46, "b": 5.46, "gamma": 91.0}}}, "values": {"mean_surface_energy_J_per_m2": null, "ionisation_energy_eV": null, "electron_affinity_eV": null}, "ground_state": {"method": "r²SCAN", "program": "dft", "energy_above_hull_meV_per_atom": 52, "magnetic_order": "none"}, "notes_on_the_results": {"notes": ["As cut, the slab seems to have an electric field inside, from a polar cut or from charge that passes between its sides, and it wasn't relaxed. Another termination of this face needn't have one. Such a field tilts a slab's levels, and makes its energy depend on its thickness. So its figures are unreliable, and none is given as a value."], "on_the_method": {"known_error": "None applies, since it gives no value."}}, "run_times": {"this_property": ["The learned potential PET-OMat, first guess at the structure, which DFT may not use (8 atoms): 10 s on 4 vCPUs (Intel Xeon).", "The learned potential PET-OMat, screening and relaxations of candidate slabs, 4 runs (at most 128 atoms): from 37 s (1 face) to 3.5 min (13 faces) on 16 vCPUs, summing to 5.8 min.", "r²SCAN single point, 23 runs: from 12 s (16 atoms, 105 k-points) to 5.1 min (80 atoms, 54 k-points, cell with vacuum) on 16 vCPUs, summing to 36 min.", "r²SCAN single point, 5 runs: from 21 s (8 atoms, 225 k-points) to 37 s (24 atoms, 9 k-points, cell with vacuum) on 4 vCPUs (Intel Xeon), summing to 2.7 min.", "r²SCAN single point, 3 runs (8 atoms): from 21 s (252 k-points) to 1.7 min (1,377 k-points) on 4 vCPUs, summing to 2.4 min.", "r²SCAN relaxation in a fixed cell, 13 runs (cell with vacuum): from 26 s (24 atoms, 16 k-points, 5 steps) to 4.2 min (80 atoms, 12 k-points, 7 steps) on 16 vCPUs, summing to 14 min.", "HSE06 single point with band energies (8 atoms, 100 k-points, bands at 3 k-points): 35 s on 16 vCPUs (AMD EPYC).", "r²SCAN single point with band energies, 2 runs (8 atoms, bands at 1 k-point): 13 s (100 k-points) and 17 s (128 k-points) on 4 vCPUs (Intel Xeon).", "r²SCAN single point with band energies, 2 runs (cell with vacuum): 49 s (40 atoms, 25 k-points, bands at 20 k-points) and 4.2 min (80 atoms, 15 k-points, bands at 17 k-points) on 16 vCPUs.", "HSE06 single point, 5 runs (cell with vacuum): from 52 s (24 atoms, 9 k-points) to 2.2 min (48 atoms, 6 k-points) on 16 vCPUs, summing to 7.3 min.", "Together these used 19 vCPU-hours.", "These runs were for 6 cuts of its faces together."]}}